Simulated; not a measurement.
{"formula": "NbSe2", "space_group": "R3m", "property": "optical response and colour of a metal", "method": {"name": "r²SCAN+rVV10", "program": "dft", "known_error": "In our tests on 21 metals, its reflectance near 633 nm missed the measured one by 4 percentage points in the median, but by 19 to 28 in copper, TiN and AuAl₂, and in an earlier test by 38 in VN."}, "notes": ["The spectrum is that of independent particles, without local fields or spin–orbit coupling. The free electrons' damping isn't calculated, but taken as 0.1 eV. The transitions between bands are smeared by 0.1 eV, and their lifetimes, which would smooth peaks and dips, are left out.", "A reflectance is a flat surface's at normal incidence, and the colour is that of its mirror reflection in daylight. They and ε are means over polarisations. The film is free-standing and has that mean ε, and the sunlight is AM1.5G. The sphere is far smaller than the wavelength, and a value for a range is a mean over photon energy. The dip is the lowest clear local minimum from 390 to 750 nm, and its place is only rough.", "These are the figures of the magnetic order that is given, and can change much with that order. The plasma energy and colour can be far off if the moments are false. Local fields would change ε most for light polarised perpendicular to its layers.", "The lowest plasmon is taken as the first energy at which ε₁ rises through zero with an ε₂ under 2, or under 5 if that zero is sharp. The strongest peak of energy loss can lie far higher. Over 8 eV ε₁ often grazes zero, so the plasmon can be many eV wide, and another zero could have counted. Its energy hasn't been tested against measurement.", "The remaining notes are on the crystal's structure and ground state.", "r²SCAN+rVV10 can give a metal moments that are too large, or that the real one lacks, and can choose the wrong order."], "caution": "The crystal's structure or ground state is in some doubt; see the notes after the results.", "structure": {"cell": {"a": 3.473, "c": 19.378}, "sites": [["Nb", "3a", 0, 0, 0], ["Se", "3a", 0, 0, 0.2474], ["Se", "3a", 0, 0, 0.4196]], "relaxed_in": "r²SCAN+rVV10", "starting_structure": "a measured one from the Crystallography Open Database"}, "values": {"unscreened_plasma_energy_of_free_electrons_eV": 1.42, "least_unscreened_plasma_energy_over_polarisations_eV": 1.0, "polarisation_of_plasmon_and_onset": "across c", "lowest_plasmon_eV": 20.66, "interband_onset_eV": 1.04, "reflectance_percent": {"450 nm": 39, "550 nm": 35, "633 nm": 32, "650 nm": 32}, "permittivity_at_633_nm": {"ε1": 11, "ε2": 5.8}, "dip_in_reflectance": {"wavelength_nm": 600, "reflectance_percent": 32}, "interband_ε2": {"0.5 eV": 0.0, "0.75 eV": 0.03, "1 eV": 3.2, "1.25 eV": 4.6, "1.5 eV": 8.1, "2 eV": 5.6, "3 eV": 9.2, "5 eV": 13}, "colour_CIELAB": {"L*": 65, "a*": -2, "b*": -6, "C*": 6}, "sunlight_absorbed_by_an_opaque_piece_percent": 66, "daylight_through_a_10_nm_film_percent": 47, "width_of_hyperbolic_range_eV": 0.02, "absorption_of_a_small_sphere_in_water_um2_per_um3": {"400 to 700 nm": 6.9, "700 to 1350 nm": 2.9}, "mean_interband_ε2_from_800_to_2500_nm": 3.1}, "measured": ["Measured on NbSe2 (P63/mmc): plasma energy 1.21 eV (along c, conductivity sum rule to 8).", "Measured on NbSe2 (P63/mmc): plasma energy 2.71 eV (in the basal plane, conductivity sum rule to 8).", "Measured on NbSe2 (P63/mmc): plasma energy 1.21 eV (along c, from the integrated optical conductivity, on a single crystal)."], "ground_state": {"method": "r²SCAN+rVV10", "program": "dft", "energy_above_hull_meV_per_atom": 0, "magnetic_order": "ferromagnetic", "kind_of_order_is_decided_in_this_method": false}, "notes_on_the_results": {"notes": ["The free electrons' plasma energy is 1.42 eV (1.6 across c and 1.0 along c). The plasmon is given for light polarised across c, where the crystal conducts best. That polarisation's ε₁ first rises through zero at 0.41 eV, but with an ε₂ of 3.5 that is too damped to count as a plasmon. With such a loss a zero counts only if its width is under a fifth of its energy, and this one's is 0.10 eV, which depends on the assumed damping. The lowest zero that is sharp, or has little loss, is the plasmon at 20.66 eV.", "Up to 8 eV, the mean ε₂ of the transitions between bands has local peaks of 8.1 at 1.5 eV, 11 at 2.8 eV and 15 at 4.2 eV. For light polarised across c, the ε₂ of the transitions between bands first reaches 1 at 1.04 eV. A clear window, in which it stays under 1 just above the plasmon, is looked for only where the plasmon lies under 5 eV.", "At 633 nm, by axis, ε is 12 + 7.7i across c and 8.4 + 1.9i along c. Depending on the polarisation, it reflects 36% across c and 24% along c, a contrast of 11 points by the unrounded values.", "Between 0.5 and 5 eV, a small sphere of it in water absorbs with its most prominent peak at 3.08 eV, where its cross-section for each volume is 15 μm² per μm³ and ε is 5.0 + 9.3i for the polarisation that absorbs most. By 5 eV that cross-section has risen further, to 36. The sphere's plasmon needs ε₁ near −3.5 and a small ε₂.", "From 5.00 eV to 5.60 eV, ε₁ is negative for one polarisation and positive for another, and that is the widest of several such stretches. But to count as hyperbolic it has to be larger in size than ε₂ in both, and no such range is 0.05 eV wide. Within that stretch it comes nearest at 5.33 eV, where ε is −2.5 + 9.9i across c and 4.1 + 16i along c.", "The remaining notes are on the crystal's structure and ground state.", "The magnetic order is undecided, since the lowest states are too close to rank with confidence.", "The gap depends on the order: in r²SCAN+rVV10 and on the same k-points, another state, with opposed spins and no net moment, has a gap of 0.26 eV."]}, "run_times": {"this_property": ["r²SCAN+rVV10 single point with independent-particle optics (3 atoms, 3,200 k-points, 25 empty bands, spin-polarised): 89 s on 16 vCPUs (AMD EPYC)."]}}